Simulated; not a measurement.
{"material": "amorphous Sr₂Y₂O₅ on GaN", "family": "amorphous insulators on GaN and silicon carbide", "design": {"channel": "GaN", "host": "Y", "guest": "Sr", "share": 0.5, "nitrogen": 0}, "what": "one periodic stack of amorphous Sr₂Y₂O₅ and GaN(0001), with two interfaces", "formula": "Ga120Sr24Y24H18N120O69", "method": "Quenched from the melt with the learned potential PET-MAD, and partly relaxed in r²SCAN with the channel's inner planes held. The barriers use this stack's line-up, HSE06 edges for the channel, and dielectric-dependent PBE0 edges for the vibrating glass. The channel is two mirrored halves, whose backs are capped with hydrogen and face each other across a gap.", "check_against_measurements": {"summary": "Barriers for holes were compared with 18 photoemission values from three groups, mostly of simple oxides on GaN. A change of insulator within one group's values was 0.63 eV off, against 1.03 eV for predicting no change, but among the metal oxides alone it was hardly better than predicting no change. Barriers for electrons failed the same check (1.6 eV off, no better than no change), and oxynitrides, the interface's own dipole and the other properties are unchecked.", "properties": {"barrier for holes": {"bar": "missed, with an error in a change of 0.63 eV, where 0.5 was allowed and predicting no change gives 1.03", "least_change_taken_as_resolved": "0.65 eV"}}, "failed": {"barrier for electrons": "an error in a change of 1.63 eV, against a bar of 0.50 and 1.60 for predicting no change"}}, "known_limit": "Against 12 measured cases on GaN and SiC, ten of this method's conduction edges were within about 0.8 eV, as often high as low. MgO's was about 3 eV too low, and that of an oxide of Al and Ti 1.5 eV too high. So a change in the barrier for electrons between insulators was no better than predicting none.", "caveats": ["By our own rule, a cell is partly crystallised if its cations' strongest Bragg peak is over half a perfect crystal's. Glassy ones have 0.15 to 0.4 of it, and some lie between.", "The hybrid's gaps of these glasses can miss those of real films by about 2 eV either way. Silica's is 9.9 eV against a measured 8.9 (Afanas'ev and Stesmans, 2000), and MgO's barriers on GaN are 2.3 eV for holes and 0.1 for electrons, against a measured 1.2 and 2.8 (Supardan and colleagues, 2019)."], "quench_ps": 13.8, "partly_crystallised": false, "strongest_bragg_peak_of_the_cations": 0.472, "barriers_ev": {"electrons": 1.634, "holes": 0.319}, "r2scan_gap_at_one_k_point_ev": 1.886, "largest_force_left_ev_angstrom": 0.226, "structure_from_learned_potential": {"lattice_angstrom": [[9.567, 5.524, 0.0], [-9.567, 5.524, 0.0], [0.0, 0.0, 51.33]], "sites_fractional": [["Ga", 0.9986, 0.5175, 0.5418], ["Ga", 0.1515, 0.8158, 0.5441], ["Ga", 0.0123, 0.0034, 0.5491], ["Ga", 0.1687, 0.339, 0.5486], ["Ga", 0.3313, 0.6658, 0.5456], ["Ga", 0.3378, 0.1696, 0.5507], ["Ga", 0.5075, 0.5101, 0.5498], ["Ga", 0.6818, 0.8414, 0.5457], ["Ga", 0.5002, 0.9921, 0.5511], ["Ga", 0.6681, 0.3362, 0.5496], ["Ga", 0.8519, 0.6681, 0.5448], ["Ga", 0.8363, 0.17, 0.5398], ["N", 0.1724, 0.6666, 0.5303], ["N", 0.3301, 0.9923, 0.5377], ["N", 0.1731, 0.173, 0.5357], ["N", 0.3377, 0.5012, 0.5349], ["N", 0.5062, 0.8333, 0.5349], ["N", 0.5026, 0.337, 0.5364], ["N", 0.68, 0.6708, 0.5352], ["N", 0.8481, 0.0092, 0.5335], ["N", 0.6631, 0.1639, 0.5363], ["N", 0.824, 0.4934, 0.5318], ["N", 0.002, 0.8402, 0.532], ["N", 0.0005, 0.3435, 0.5344], ["Ga", 0.1686, 0.6675, 0.4937], ["Ga", 0.3333, 0.9999, 0.4976], ["Ga", 0.168, 0.1672, 0.4974], ["Ga", 0.3345, 0.4999, 0.4967], ["Ga", 0.5005, 0.8339, 0.4967], ["Ga", 0.4997, 0.3341, 0.4977], ["Ga", 0.6676, 0.666, 0.4966], ["Ga", 0.8357, 0.9991, 0.4953], ["Ga", 0.6635, 0.1663, 0.4964], ["Ga", 0.8306, 0.4986, 0.4946], ["Ga", 0.9999, 0.8347, 0.4949], ["Ga", 0.0027, 0.3359, 0.4953], ["N", 0.0, 0.5, 0.4835], ["N", 0.1667, 0.8333, 0.4835], ["N", 0.0, 0.0, 0.4835], ["N", 0.1667, 0.3333, 0.4835], ["N", 0.3333, 0.6667, 0.4835], ["N", 0.3333, 0.1667, 0.4835], ["N", 0.5, 0.5, 0.4835], ["N", 0.6667, 0.8333, 0.4835], ["N", 0.5, 0.0, 0.4835], ["N", 0.6667, 0.3333, 0.4835], ["N", 0.8333, 0.6667, 0.4835], ["N", 0.8333, 0.1667, 0.4835], ["Ga", 0.0, 0.5, 0.4454], ["Ga", 0.1667, 0.8333, 0.4454], ["Ga", 0.0, 0.0, 0.4454], ["Ga", 0.1667, 0.3333, 0.4454], ["Ga", 0.3333, 0.6667, 0.4454], ["Ga", 0.3333, 0.1667, 0.4454], ["Ga", 0.5, 0.5, 0.4454], ["Ga", 0.6667, 0.8333, 0.4454], ["Ga", 0.5, 0.0, 0.4454], ["Ga", 0.6667, 0.3333, 0.4454], ["Ga", 0.8333, 0.6667, 0.4454], ["Ga", 0.8333, 0.1667, 0.4454], ["N", 0.1667, 0.6667, 0.4329], ["N", 0.3333, 1.0, 0.4329], ["N", 0.1667, 0.1667, 0.4329], ["N", 0.3333, 0.5, 0.4329], ["N", 0.5, 0.8333, 0.4329], ["N", 0.5, 0.3333, 0.4329], ["N", 0.6667, 0.6667, 0.4329], ["N", 0.8333, 1.0, 0.4329], ["N", 0.6667, 0.1667, 0.4329], ["N", 0.8333, 0.5, 0.4329], ["N", 0.0, 0.8333, 0.4329], ["N", 1.0, 0.3333, 0.4329], ["Ga", 0.1667, 0.6667, 0.3948], ["Ga", 0.3333, 1.0, 0.3948], ["Ga", 0.1667, 0.1667, 0.3948], ["Ga", 0.3333, 0.5, 0.3948], ["Ga", 0.5, 0.8333, 0.3948], ["Ga", 0.5, 0.3333, 0.3948], ["Ga", 0.6667, 0.6667, 0.3948], ["Ga", 0.8333, 1.0, 0.3948], ["Ga", 0.6667, 0.1667, 0.3948], ["Ga", 0.8333, 0.5, 0.3948], ["Ga", 0.0, 0.8333, 0.3948], ["Ga", 1.0, 0.3333, 0.3948], ["N", 0.0, 0.5, 0.3823], ["N", 0.1667, 0.8333, 0.3823], ["N", 0.0, 0.0, 0.3823], ["N", 0.1667, 0.3333, 0.3823], ["N", 0.3333, 0.6667, 0.3823], ["N", 0.3333, 0.1667, 0.3823], ["N", 0.5, 0.5, 0.3823], ["N", 0.6667, 0.8333, 0.3823], ["N", 0.5, 0.0, 0.3823], ["N", 0.6667, 0.3333, 0.3823], ["N", 0.8333, 0.6667, 0.3823], ["N", 0.8333, 0.1667, 0.3823], ["Ga", 0.0, 0.5, 0.3442], ["Ga", 0.1667, 0.8333, 0.3442], ["Ga", 0.0, 0.0, 0.3442], ["Ga", 0.1667, 0.3333, 0.3442], ["Ga", 0.3333, 0.6667, 0.3442], ["Ga", 0.3333, 0.1667, 0.3442], ["Ga", 0.5, 0.5, 0.3442], ["Ga", 0.6667, 0.8333, 0.3442], ["Ga", 0.5, 0.0, 0.3442], ["Ga", 0.6667, 0.3333, 0.3442], ["Ga", 0.8333, 0.6667, 0.3442], ["Ga", 0.8333, 0.1667, 0.3442], ["N", 0.1667, 0.6667, 0.3318], ["N", 0.3333, 1.0, 0.3318], ["N", 0.1667, 0.1667, 0.3318], ["N", 0.3333, 0.5, 0.3318], ["N", 0.5, 0.8333, 0.3318], ["N", 0.5, 0.3333, 0.3318], ["N", 0.6667, 0.6667, 0.3318], ["N", 0.8333, 1.0, 0.3318], ["N", 0.6667, 0.1667, 0.3318], ["N", 0.8333, 0.5, 0.3318], ["N", 0.0, 0.8333, 0.3318], ["N", 1.0, 0.3333, 0.3318], ["H", 0.3333, 1.0, 0.3119], ["H", 0.1667, 0.1667, 0.3119], ["H", 0.3333, 0.5, 0.3119], ["H", 0.5, 0.8333, 0.3119], ["H", 0.6667, 0.6667, 0.3119], ["H", 0.6667, 0.1667, 0.3119], ["H", 0.8333, 0.5, 0.3119], ["H", 0.0, 0.8333, 0.3119], ["H", 1.0, 0.3333, 0.3119], ["Ga", 0.0047, 0.5054, 0.0017], ["Ga", 0.1674, 0.8351, 0.9996], ["Ga", 0.0005, 0.9926, 0.0022], ["Ga", 0.1588, 0.3274, 0.9992], ["Ga", 0.3329, 0.6679, 0.9983], ["Ga", 0.3345, 0.1714, 0.0074], ["Ga", 0.4986, 0.5033, 0.9977], ["Ga", 0.6753, 0.8455, 0.9965], ["Ga", 0.4989, 0.999, 0.0087], ["Ga", 0.6554, 0.326, 0.9977], ["Ga", 0.8297, 0.6593, 0.9955], ["Ga", 0.8302, 0.1761, 0.9992], ["N", 0.1736, 0.6742, 0.0134], ["N", 0.3332, 0.0032, 0.014], ["N", 0.1655, 0.1654, 0.0136], ["N", 0.3285, 0.4982, 0.0112], ["N", 0.5025, 0.8328, 0.0117], ["N", 0.5001, 0.3391, 0.0129], ["N", 0.6671, 0.6722, 0.01], ["N", 0.8376, 0.0088, 0.0119], ["N", 0.6637, 0.1676, 0.0136], ["N", 0.8263, 0.4924, 0.0112], ["N", 0.9964, 0.8231, 0.0125], ["N", 0.9986, 0.3346, 0.013], ["Ga", 0.1681, 0.6675, 0.0507], ["Ga", 0.331, 0.9986, 0.0526], ["Ga", 0.1646, 0.1671, 0.0518], ["Ga", 0.3328, 0.4995, 0.0496], ["Ga", 0.5006, 0.8296, 0.0509], ["Ga", 0.503, 0.337, 0.0512], ["Ga", 0.6679, 0.6679, 0.0488], ["Ga", 0.8329, 0.001, 0.05], ["Ga", 0.6696, 0.1699, 0.0516], ["Ga", 0.8324, 0.5, 0.0495], ["Ga", 0.9984, 0.83, 0.0503], ["Ga", 0.0001, 0.3335, 0.0506], ["N", 0.0, 0.5, 0.0631], ["N", 0.1667, 0.8333, 0.0631], ["N", 0.0, 0.0, 0.0631], ["N", 0.1667, 0.3333, 0.0631], ["N", 0.3333, 0.6667, 0.0631], ["N", 0.3333, 0.1667, 0.0631], ["N", 0.5, 0.5, 0.0631], ["N", 0.6667, 0.8333, 0.0631], ["N", 0.5, 0.0, 0.0631], ["N", 0.6667, 0.3333, 0.0631], ["N", 0.8333, 0.6667, 0.0631], ["N", 0.8333, 0.1667, 0.0631], ["Ga", 0.0, 0.5, 0.1012], ["Ga", 0.1667, 0.8333, 0.1012], ["Ga", 0.0, 0.0, 0.1012], ["Ga", 0.1667, 0.3333, 0.1012], ["Ga", 0.3333, 0.6667, 0.1012], ["Ga", 0.3333, 0.1667, 0.1012], ["Ga", 0.5, 0.5, 0.1012], ["Ga", 0.6667, 0.8333, 0.1012], ["Ga", 0.5, 0.0, 0.1012], ["Ga", 0.6667, 0.3333, 0.1012], ["Ga", 0.8333, 0.6667, 0.1012], ["Ga", 0.8333, 0.1667, 0.1012], ["N", 0.1667, 0.6667, 0.1137], ["N", 0.3333, 1.0, 0.1137], ["N", 0.1667, 0.1667, 0.1137], ["N", 0.3333, 0.5, 0.1137], ["N", 0.5, 0.8333, 0.1137], ["N", 0.5, 0.3333, 0.1137], ["N", 0.6667, 0.6667, 0.1137], ["N", 0.8333, 1.0, 0.1137], ["N", 0.6667, 0.1667, 0.1137], ["N", 0.8333, 0.5, 0.1137], ["N", 0.0, 0.8333, 0.1137], ["N", 1.0, 0.3333, 0.1137], ["Ga", 0.1667, 0.6667, 0.1518], ["Ga", 0.3333, 1.0, 0.1518], ["Ga", 0.1667, 0.1667, 0.1518], ["Ga", 0.3333, 0.5, 0.1518], ["Ga", 0.5, 0.8333, 0.1518], ["Ga", 0.5, 0.3333, 0.1518], ["Ga", 0.6667, 0.6667, 0.1518], ["Ga", 0.8333, 1.0, 0.1518], ["Ga", 0.6667, 0.1667, 0.1518], ["Ga", 0.8333, 0.5, 0.1518], ["Ga", 0.0, 0.8333, 0.1518], ["Ga", 1.0, 0.3333, 0.1518], ["N", 0.0, 0.5, 0.1643], ["N", 0.1667, 0.8333, 0.1643], ["N", 0.0, 0.0, 0.1643], ["N", 0.1667, 0.3333, 0.1643], ["N", 0.3333, 0.6667, 0.1643], ["N", 0.3333, 0.1667, 0.1643], ["N", 0.5, 0.5, 0.1643], ["N", 0.6667, 0.8333, 0.1643], ["N", 0.5, 0.0, 0.1643], ["N", 0.6667, 0.3333, 0.1643], ["N", 0.8333, 0.6667, 0.1643], ["N", 0.8333, 0.1667, 0.1643], ["Ga", 0.0, 0.5, 0.2024], ["Ga", 0.1667, 0.8333, 0.2024], ["Ga", 0.0, 0.0, 0.2024], ["Ga", 0.1667, 0.3333, 0.2024], ["Ga", 0.3333, 0.6667, 0.2024], ["Ga", 0.3333, 0.1667, 0.2024], ["Ga", 0.5, 0.5, 0.2024], ["Ga", 0.6667, 0.8333, 0.2024], ["Ga", 0.5, 0.0, 0.2024], ["Ga", 0.6667, 0.3333, 0.2024], ["Ga", 0.8333, 0.6667, 0.2024], ["Ga", 0.8333, 0.1667, 0.2024], ["N", 0.1667, 0.6667, 0.2149], ["N", 0.3333, 1.0, 0.2149], ["N", 0.1667, 0.1667, 0.2149], ["N", 0.3333, 0.5, 0.2149], ["N", 0.5, 0.8333, 0.2149], ["N", 0.5, 0.3333, 0.2149], ["N", 0.6667, 0.6667, 0.2149], ["N", 0.8333, 1.0, 0.2149], ["N", 0.6667, 0.1667, 0.2149], ["N", 0.8333, 0.5, 0.2149], ["N", 0.0, 0.8333, 0.2149], ["N", 1.0, 0.3333, 0.2149], ["H", 0.3333, 1.0, 0.2347], ["H", 0.1667, 0.1667, 0.2347], ["H", 0.3333, 0.5, 0.2347], ["H", 0.5, 0.8333, 0.2347], ["H", 0.6667, 0.6667, 0.2347], ["H", 0.6667, 0.1667, 0.2347], ["H", 0.8333, 0.5, 0.2347], ["H", 0.0, 0.8333, 0.2347], ["H", 1.0, 0.3333, 0.2347], ["O", 0.5335, 0.443, 0.8534], ["O", 0.2189, 0.877, 0.9654], ["O", 0.2764, 0.0075, 0.6512], ["Y", 0.2743, 0.608, 0.7172], ["Sr", 0.7514, 0.2767, 0.86], ["Y", 0.9258, 0.0929, 0.9495], ["O", 0.4234, 0.6656, 0.6858], ["O", 0.3573, 0.8523, 0.7205], ["Sr", 0.1738, 0.1931, 0.6087], ["O", 0.7868, 0.5809, 0.7495], ["O", 0.673, 0.7915, 0.8893], ["O", 0.1024, 0.7976, 0.9119], ["Sr", 0.3164, 0.0602, 0.7209], ["Sr", 0.5198, 0.4174, 0.7399], ["O", 0.0033, 0.3793, 0.7867], ["O", 0.8554, 0.1189, 0.7051], ["O", 0.505, 0.9785, 0.5874], ["Y", 0.3176, 0.2834, 0.8424], ["Y", 0.4915, 0.5914, 0.8741], ["O", 0.6037, 0.2729, 0.9637], ["O", 0.0721, 0.5846, 0.7403], ["Y", 0.1498, 0.9832, 0.9358], ["O", 0.4123, 0.1867, 0.7604], ["O", 0.7876, 0.9272, 0.7562], ["Sr", 0.8393, 0.8472, 0.6125], ["O", 0.9121, 0.6518, 0.8008], ["O", 0.0177, 0.9859, 0.9673], ["Sr", 0.9344, 0.9442, 0.8762], ["Sr", 0.7072, 0.186, 0.613], ["Sr", 0.9614, 0.323, 0.7342], ["O", 0.3514, 0.1688, 0.5861], ["O", 0.5302, 0.5596, 0.5847], ["O", 0.6324, 0.0181, 0.8241], ["Y", 0.1727, 0.6905, 0.9415], ["O", 0.1332, 0.2902, 0.9639], ["O", 0.8134, 0.1964, 0.9635], ["Sr", 0.062, 0.3122, 0.8862], ["Y", 0.5067, 0.7619, 0.5978], ["Sr", 0.2792, 0.9385, 0.6032], ["O", 0.9852, 0.0382, 0.6439], ["O", 0.0398, 0.5367, 0.9673], ["O", 0.8136, 0.6291, 0.9605], ["Sr", 0.8741, 0.1181, 0.793], ["Y", 0.8513, 0.4489, 0.7806], ["Sr", 0.834, 0.4208, 0.9445], ["O", 0.3473, 0.5182, 0.7456], ["O", 0.0761, 0.9028, 0.7471], ["O", 0.7733, 0.6208, 0.636], ["O", 0.4351, 0.499, 0.9119], ["Y", 0.2141, 0.5924, 0.8418], ["O", 0.5883, 0.7878, 0.6352], ["O", 0.3468, 0.6793, 0.9621], ["O", 0.1311, 0.3405, 0.5828], ["Y", 0.426, 0.2331, 0.6618], ["Y", 0.6018, 0.4469, 0.6133], ["O", 0.4971, 0.9205, 0.7758], ["O", 0.5593, 0.0457, 0.8922], ["Sr", 0.2494, 0.7944, 0.77], ["O", 0.8527, 0.1127, 0.868], ["O", 0.0274, 0.0777, 0.9155], ["O", 0.9976, 0.4554, 0.8587], ["O", 0.4764, 0.2805, 0.7015], ["Y", 0.6354, 0.9457, 0.8673], ["Y", 0.9742, 0.7054, 0.7239], ["O", 0.1286, 0.1018, 0.6949], ["Sr", 0.0809, 0.5113, 0.5996], ["Y", 0.5339, 0.1253, 0.7905], ["Y", 0.5247, 0.7992, 0.8072], ["Sr", 0.9499, 0.5399, 0.6561], ["O", 0.296, 0.9944, 0.8005], ["O", 0.8797, 0.7021, 0.8575], ["O", 0.1941, 0.0773, 0.8589], ["O", 0.7835, 0.4331, 0.8994], ["Y", 0.057, 0.9284, 0.6699], ["Y", 0.8403, 0.7833, 0.7778], ["Y", 0.9796, 0.6154, 0.8819], ["O", 0.6642, 0.7022, 0.8059], ["O", 0.7078, 0.3642, 0.5845], ["O", 0.4545, 0.7365, 0.8493], ["Sr", 0.6203, 0.9845, 0.7357], ["O", 0.8782, 0.8217, 0.6998], ["O", 0.9428, 0.3191, 0.6392], ["O", 0.2939, 0.6371, 0.801], ["O", 0.7288, 0.2194, 0.7629], ["O", 0.9902, 0.9692, 0.7999], ["O", 0.1889, 0.6565, 0.6364], ["O", 0.1806, 0.7508, 0.8581], ["O", 0.116, 0.4193, 0.6909], ["Sr", 0.3226, 0.8261, 0.67], ["O", 0.2652, 0.4329, 0.8584], ["O", 0.6066, 0.2849, 0.639], ["O", 0.4796, 0.4881, 0.9625], ["O", 0.0804, 0.1999, 0.7559], ["O", 0.2975, 0.6774, 0.5802], ["Sr", 0.518, 0.3446, 0.926], ["O", 0.0064, 0.6635, 0.5685], ["Y", 0.1952, 0.1009, 0.7795], ["Sr", 0.2897, 0.5143, 0.6528], ["Sr", 0.6544, 0.7075, 0.6719], ["Y", 0.2169, 0.4286, 0.7798], ["O", 0.2713, 0.2962, 0.8025], ["Sr", 0.0903, 0.8588, 0.8281], ["Y", 0.9602, 0.0165, 0.7266], ["O", 0.1502, 0.5182, 0.9164], ["O", 0.0759, 0.7409, 0.6849], ["Y", 0.7245, 0.5666, 0.8288], ["O", 0.7035, 0.8953, 0.9616], ["O", 0.362, 0.1025, 0.9236], ["O", 0.6898, 0.3557, 0.812], ["Sr", 0.5507, 0.0531, 0.9402], ["Sr", 0.3159, 0.9714, 0.8814], ["O", 0.0355, 0.9745, 0.5833], ["Y", 0.2903, 0.477, 0.9428], ["Sr", 0.6664, 0.6973, 0.9368], ["O", 0.7069, 0.8789, 0.5802], ["Y", 0.9872, 0.2087, 0.6711], ["O", 0.3963, 0.3779, 0.6382]]}, "structure_after_r2scan": {"lattice_angstrom": [[9.567, 5.524, 0.0], [-9.567, 5.524, 0.0], [0.0, 0.0, 51.33]], "sites_fractional": [["Ga", 0.9973, 0.5174, 0.5423], ["Ga", 0.1486, 0.8157, 0.5452], ["Ga", 0.0127, 0.0013, 0.5482], ["Ga", 0.1653, 0.338, 0.5482], ["Ga", 0.3294, 0.6657, 0.5461], ["Ga", 0.3362, 0.1749, 0.5502], ["Ga", 0.503, 0.509, 0.5496], ["Ga", 0.6793, 0.8405, 0.5469], ["Ga", 0.4993, 0.9924, 0.5501], ["Ga", 0.6664, 0.3351, 0.5496], ["Ga", 0.8481, 0.6655, 0.5442], ["Ga", 0.8365, 0.1707, 0.5403], ["N", 0.171, 0.6681, 0.5308], ["N", 0.3277, 0.9942, 0.538], ["N", 0.1705, 0.173, 0.5351], ["N", 0.3341, 0.5009, 0.5347], ["N", 0.5051, 0.8322, 0.5348], ["N", 0.5025, 0.3386, 0.5358], ["N", 0.6773, 0.6707, 0.5354], ["N", 0.8459, 0.0077, 0.5342], ["N", 0.6631, 0.1639, 0.5356], ["N", 0.8232, 0.4924, 0.5317], ["N", 0.9997, 0.8369, 0.5316], ["N", 0.9991, 0.3442, 0.534], ["Ga", 0.1685, 0.6677, 0.4942], ["Ga", 0.3325, 0.9997, 0.498], ["Ga", 0.1678, 0.1675, 0.4972], ["Ga", 0.334, 0.4999, 0.4968], ["Ga", 0.5004, 0.8334, 0.4968], ["Ga", 0.5001, 0.3346, 0.4976], ["Ga", 0.6674, 0.6663, 0.4969], ["Ga", 0.8354, 0.999, 0.4958], ["Ga", 0.6637, 0.1665, 0.4964], ["Ga", 0.8307, 0.4984, 0.4947], ["Ga", 0.0, 0.8343, 0.4947], ["Ga", 0.0022, 0.336, 0.4954], ["N", 0.0, 0.5, 0.4835], ["N", 0.1667, 0.8333, 0.4835], ["N", 0.0, 0.0, 0.4835], ["N", 0.1667, 0.3333, 0.4835], ["N", 0.3333, 0.6667, 0.4835], ["N", 0.3333, 0.1667, 0.4835], ["N", 0.5, 0.5, 0.4835], ["N", 0.6667, 0.8333, 0.4835], ["N", 0.5, 0.0, 0.4835], ["N", 0.6667, 0.3333, 0.4835], ["N", 0.8333, 0.6667, 0.4835], ["N", 0.8333, 0.1667, 0.4835], ["Ga", 0.0, 0.5, 0.4454], ["Ga", 0.1667, 0.8333, 0.4454], ["Ga", 0.0, 0.0, 0.4454], ["Ga", 0.1667, 0.3333, 0.4454], ["Ga", 0.3333, 0.6667, 0.4454], ["Ga", 0.3333, 0.1667, 0.4454], ["Ga", 0.5, 0.5, 0.4454], ["Ga", 0.6667, 0.8333, 0.4454], ["Ga", 0.5, 0.0, 0.4454], ["Ga", 0.6667, 0.3333, 0.4454], ["Ga", 0.8333, 0.6667, 0.4454], ["Ga", 0.8333, 0.1667, 0.4454], ["N", 0.1667, 0.6667, 0.4329], ["N", 0.3333, 1.0, 0.4329], ["N", 0.1667, 0.1667, 0.4329], ["N", 0.3333, 0.5, 0.4329], ["N", 0.5, 0.8333, 0.4329], ["N", 0.5, 0.3333, 0.4329], ["N", 0.6667, 0.6667, 0.4329], ["N", 0.8333, 1.0, 0.4329], ["N", 0.6667, 0.1667, 0.4329], ["N", 0.8333, 0.5, 0.4329], ["N", 0.0, 0.8333, 0.4329], ["N", 1.0, 0.3333, 0.4329], ["Ga", 0.1667, 0.6667, 0.3948], ["Ga", 0.3333, 1.0, 0.3948], ["Ga", 0.1667, 0.1667, 0.3948], ["Ga", 0.3333, 0.5, 0.3948], ["Ga", 0.5, 0.8333, 0.3948], ["Ga", 0.5, 0.3333, 0.3948], ["Ga", 0.6667, 0.6667, 0.3948], ["Ga", 0.8333, 1.0, 0.3948], ["Ga", 0.6667, 0.1667, 0.3948], ["Ga", 0.8333, 0.5, 0.3948], ["Ga", 0.0, 0.8333, 0.3948], ["Ga", 1.0, 0.3333, 0.3948], ["N", 0.0, 0.5, 0.3823], ["N", 0.1667, 0.8333, 0.3823], ["N", 0.0, 0.0, 0.3823], ["N", 0.1667, 0.3333, 0.3823], ["N", 0.3333, 0.6667, 0.3823], ["N", 0.3333, 0.1667, 0.3823], ["N", 0.5, 0.5, 0.3823], ["N", 0.6667, 0.8333, 0.3823], ["N", 0.5, 0.0, 0.3823], ["N", 0.6667, 0.3333, 0.3823], ["N", 0.8333, 0.6667, 0.3823], ["N", 0.8333, 0.1667, 0.3823], ["Ga", 0.0, 0.5, 0.3442], ["Ga", 0.1667, 0.8333, 0.3442], ["Ga", 0.0, 0.0, 0.3442], ["Ga", 0.1667, 0.3333, 0.3442], ["Ga", 0.3333, 0.6667, 0.3442], ["Ga", 0.3333, 0.1667, 0.3442], ["Ga", 0.5, 0.5, 0.3442], ["Ga", 0.6667, 0.8333, 0.3442], ["Ga", 0.5, 0.0, 0.3442], ["Ga", 0.6667, 0.3333, 0.3442], ["Ga", 0.8333, 0.6667, 0.3442], ["Ga", 0.8333, 0.1667, 0.3442], ["N", 0.1667, 0.6667, 0.3318], ["N", 0.3333, 1.0, 0.3318], ["N", 0.1667, 0.1667, 0.3318], ["N", 0.3333, 0.5, 0.3318], ["N", 0.5, 0.8333, 0.3318], ["N", 0.5, 0.3333, 0.3318], ["N", 0.6667, 0.6667, 0.3318], ["N", 0.8333, 1.0, 0.3318], ["N", 0.6667, 0.1667, 0.3318], ["N", 0.8333, 0.5, 0.3318], ["N", 0.0, 0.8333, 0.3318], ["N", 1.0, 0.3333, 0.3318], ["H", 0.3333, 1.0, 0.3119], ["H", 0.1667, 0.1667, 0.3119], ["H", 0.3333, 0.5, 0.3119], ["H", 0.5, 0.8333, 0.3119], ["H", 0.6667, 0.6667, 0.3119], ["H", 0.6667, 0.1667, 0.3119], ["H", 0.8333, 0.5, 0.3119], ["H", 0.0, 0.8333, 0.3119], ["H", 1.0, 0.3333, 0.3119], ["Ga", 0.0042, 0.5038, 0.0015], ["Ga", 0.1668, 0.8323, 0.9993], ["Ga", 0.001, 0.9909, 0.0022], ["Ga", 0.1573, 0.3248, 0.9991], ["Ga", 0.3328, 0.6658, 0.9979], ["Ga", 0.3345, 0.1703, 0.0064], ["Ga", 0.4976, 0.5008, 0.9977], ["Ga", 0.6749, 0.8427, 0.9964], ["Ga", 0.4986, 0.9988, 0.0076], ["Ga", 0.6533, 0.3231, 0.9979], ["Ga", 0.8286, 0.6574, 0.9955], ["Ga", 0.8298, 0.1739, 0.999], ["N", 0.1736, 0.6721, 0.0132], ["N", 0.3324, 0.0017, 0.0137], ["N", 0.1656, 0.1639, 0.0136], ["N", 0.3275, 0.4963, 0.0112], ["N", 0.5021, 0.8323, 0.0114], ["N", 0.4994, 0.3373, 0.013], ["N", 0.6662, 0.6703, 0.0102], ["N", 0.8377, 0.0068, 0.0118], ["N", 0.6638, 0.1661, 0.0137], ["N", 0.8258, 0.4905, 0.0112], ["N", 0.9963, 0.8211, 0.0125], ["N", 0.998, 0.333, 0.013], ["Ga", 0.1681, 0.6673, 0.0505], ["Ga", 0.3311, 0.9987, 0.0522], ["Ga", 0.165, 0.167, 0.0515], ["Ga", 0.3325, 0.4993, 0.0494], ["Ga", 0.5005, 0.8298, 0.0505], ["Ga", 0.5025, 0.3366, 0.051], ["Ga", 0.6677, 0.6676, 0.0487], ["Ga", 0.833, 0.0009, 0.0498], ["Ga", 0.6692, 0.1694, 0.0514], ["Ga", 0.8321, 0.4996, 0.0493], ["Ga", 0.9984, 0.8296, 0.0501], ["Ga", 0.9999, 0.3334, 0.0504], ["N", 0.0, 0.5, 0.0631], ["N", 0.1667, 0.8333, 0.0631], ["N", 0.0, 0.0, 0.0631], ["N", 0.1667, 0.3333, 0.0631], ["N", 0.3333, 0.6667, 0.0631], ["N", 0.3333, 0.1667, 0.0631], ["N", 0.5, 0.5, 0.0631], ["N", 0.6667, 0.8333, 0.0631], ["N", 0.5, 0.0, 0.0631], ["N", 0.6667, 0.3333, 0.0631], ["N", 0.8333, 0.6667, 0.0631], ["N", 0.8333, 0.1667, 0.0631], ["Ga", 0.0, 0.5, 0.1012], ["Ga", 0.1667, 0.8333, 0.1012], ["Ga", 0.0, 0.0, 0.1012], ["Ga", 0.1667, 0.3333, 0.1012], ["Ga", 0.3333, 0.6667, 0.1012], ["Ga", 0.3333, 0.1667, 0.1012], ["Ga", 0.5, 0.5, 0.1012], ["Ga", 0.6667, 0.8333, 0.1012], ["Ga", 0.5, 0.0, 0.1012], ["Ga", 0.6667, 0.3333, 0.1012], ["Ga", 0.8333, 0.6667, 0.1012], ["Ga", 0.8333, 0.1667, 0.1012], ["N", 0.1667, 0.6667, 0.1137], ["N", 0.3333, 1.0, 0.1137], ["N", 0.1667, 0.1667, 0.1137], ["N", 0.3333, 0.5, 0.1137], ["N", 0.5, 0.8333, 0.1137], ["N", 0.5, 0.3333, 0.1137], ["N", 0.6667, 0.6667, 0.1137], ["N", 0.8333, 1.0, 0.1137], ["N", 0.6667, 0.1667, 0.1137], ["N", 0.8333, 0.5, 0.1137], ["N", 0.0, 0.8333, 0.1137], ["N", 1.0, 0.3333, 0.1137], ["Ga", 0.1667, 0.6667, 0.1518], ["Ga", 0.3333, 1.0, 0.1518], ["Ga", 0.1667, 0.1667, 0.1518], ["Ga", 0.3333, 0.5, 0.1518], ["Ga", 0.5, 0.8333, 0.1518], ["Ga", 0.5, 0.3333, 0.1518], ["Ga", 0.6667, 0.6667, 0.1518], ["Ga", 0.8333, 1.0, 0.1518], ["Ga", 0.6667, 0.1667, 0.1518], ["Ga", 0.8333, 0.5, 0.1518], ["Ga", 0.0, 0.8333, 0.1518], ["Ga", 1.0, 0.3333, 0.1518], ["N", 0.0, 0.5, 0.1643], ["N", 0.1667, 0.8333, 0.1643], ["N", 0.0, 0.0, 0.1643], ["N", 0.1667, 0.3333, 0.1643], ["N", 0.3333, 0.6667, 0.1643], ["N", 0.3333, 0.1667, 0.1643], ["N", 0.5, 0.5, 0.1643], ["N", 0.6667, 0.8333, 0.1643], ["N", 0.5, 0.0, 0.1643], ["N", 0.6667, 0.3333, 0.1643], ["N", 0.8333, 0.6667, 0.1643], ["N", 0.8333, 0.1667, 0.1643], ["Ga", 0.0, 0.5, 0.2024], ["Ga", 0.1667, 0.8333, 0.2024], ["Ga", 0.0, 0.0, 0.2024], ["Ga", 0.1667, 0.3333, 0.2024], ["Ga", 0.3333, 0.6667, 0.2024], ["Ga", 0.3333, 0.1667, 0.2024], ["Ga", 0.5, 0.5, 0.2024], ["Ga", 0.6667, 0.8333, 0.2024], ["Ga", 0.5, 0.0, 0.2024], ["Ga", 0.6667, 0.3333, 0.2024], ["Ga", 0.8333, 0.6667, 0.2024], ["Ga", 0.8333, 0.1667, 0.2024], ["N", 0.1667, 0.6667, 0.2149], ["N", 0.3333, 1.0, 0.2149], ["N", 0.1667, 0.1667, 0.2149], ["N", 0.3333, 0.5, 0.2149], ["N", 0.5, 0.8333, 0.2149], ["N", 0.5, 0.3333, 0.2149], ["N", 0.6667, 0.6667, 0.2149], ["N", 0.8333, 1.0, 0.2149], ["N", 0.6667, 0.1667, 0.2149], ["N", 0.8333, 0.5, 0.2149], ["N", 0.0, 0.8333, 0.2149], ["N", 1.0, 0.3333, 0.2149], ["H", 0.3333, 1.0, 0.2347], ["H", 0.1667, 0.1667, 0.2347], ["H", 0.3333, 0.5, 0.2347], ["H", 0.5, 0.8333, 0.2347], ["H", 0.6667, 0.6667, 0.2347], ["H", 0.6667, 0.1667, 0.2347], ["H", 0.8333, 0.5, 0.2347], ["H", 0.0, 0.8333, 0.2347], ["H", 1.0, 0.3333, 0.2347], ["O", 0.516, 0.4077, 0.8529], ["O", 0.217, 0.8665, 0.9651], ["O", 0.256, 0.9731, 0.6502], ["Y", 0.2496, 0.5857, 0.7175], ["Sr", 0.7397, 0.2495, 0.8636], ["Y", 0.922, 0.082, 0.9493], ["O", 0.4056, 0.6368, 0.6867], ["O", 0.3386, 0.8197, 0.7227], ["Sr", 0.1392, 0.1769, 0.609], ["O", 0.763, 0.5479, 0.749], ["O", 0.661, 0.7636, 0.8893], ["O", 0.0905, 0.7788, 0.9118], ["Sr", 0.2919, 0.0211, 0.7203], ["Sr", 0.4936, 0.3896, 0.7374], ["O", 0.9744, 0.3402, 0.7844], ["O", 0.8278, 0.0716, 0.7037], ["O", 0.5038, 0.9781, 0.5858], ["Y", 0.2983, 0.2543, 0.8413], ["Y", 0.481, 0.5625, 0.8732], ["O", 0.5962, 0.2622, 0.9643], ["O", 0.0449, 0.5473, 0.7397], ["Y", 0.1425, 0.9674, 0.9353], ["O", 0.3847, 0.1594, 0.7587], ["O", 0.7612, 0.8852, 0.7554], ["Sr", 0.8408, 0.8079, 0.6077], ["O", 0.8918, 0.6162, 0.7999], ["O", 0.0195, 0.9816, 0.9675], ["Sr", 0.9225, 0.9227, 0.8766], ["Sr", 0.6987, 0.1655, 0.6136], ["Sr", 0.9377, 0.2825, 0.7334], ["O", 0.3527, 0.1957, 0.5855], ["O", 0.5156, 0.5534, 0.5842], ["O", 0.648, 0.9669, 0.8254], ["Y", 0.1711, 0.6799, 0.9408], ["O", 0.1289, 0.2831, 0.9641], ["O", 0.8118, 0.1887, 0.9635], ["Sr", 0.0563, 0.2926, 0.8876], ["Y", 0.4995, 0.7619, 0.5993], ["Sr", 0.2974, 0.9741, 0.6027], ["O", 0.9457, 0.9766, 0.6435], ["O", 0.0369, 0.5316, 0.9672], ["O", 0.8088, 0.6237, 0.9609], ["Sr", 0.8484, 0.0784, 0.7925], ["Y", 0.828, 0.417, 0.7779], ["Sr", 0.8282, 0.4121, 0.9452], ["O", 0.3154, 0.4881, 0.7454], ["O", 0.0526, 0.8684, 0.7463], ["O", 0.6905, 0.601, 0.6336], ["O", 0.4267, 0.4796, 0.9116], ["Y", 0.2019, 0.569, 0.8431], ["O", 0.5368, 0.8199, 0.6384], ["O", 0.3456, 0.6708, 0.9618], ["O", 0.1152, 0.3304, 0.5818], ["Y", 0.3982, 0.1953, 0.6616], ["Y", 0.5532, 0.4079, 0.6115], ["O", 0.4802, 0.8963, 0.778], ["O", 0.5445, 0.0246, 0.8904], ["Sr", 0.2311, 0.7633, 0.7712], ["O", 0.8381, 0.092, 0.8729], ["O", 0.0223, 0.0602, 0.9157], ["O", 0.9853, 0.4314, 0.8607], ["O", 0.452, 0.2415, 0.7009], ["Y", 0.6239, 0.916, 0.8676], ["Y", 0.9505, 0.6711, 0.7234], ["O", 0.1027, 0.0676, 0.6923], ["Sr", 0.0778, 0.5067, 0.6003], ["Y", 0.5072, 0.1084, 0.7866], ["Y", 0.5105, 0.7655, 0.8076], ["Sr", 0.9632, 0.4788, 0.6641], ["O", 0.2738, 0.969, 0.7995], ["O", 0.8598, 0.6694, 0.857], ["O", 0.1737, 0.0498, 0.8582], ["O", 0.7683, 0.4095, 0.9008], ["Y", 0.037, 0.8836, 0.6694], ["Y", 0.815, 0.7435, 0.7771], ["Y", 0.9659, 0.5945, 0.8819], ["O", 0.6395, 0.6574, 0.8052], ["O", 0.6975, 0.3538, 0.5846], ["O", 0.4384, 0.7077, 0.85], ["Sr", 0.595, 0.9471, 0.7365], ["O", 0.8613, 0.7871, 0.699], ["O", 0.933, 0.2707, 0.6387], ["O", 0.2708, 0.6042, 0.8019], ["O", 0.6993, 0.1892, 0.7597], ["O", 0.9652, 0.9325, 0.7988], ["O", 0.1739, 0.6009, 0.6402], ["O", 0.1629, 0.7272, 0.8582], ["O", 0.0817, 0.3799, 0.6906], ["Sr", 0.3326, 0.8001, 0.6657], ["O", 0.2535, 0.4063, 0.8586], ["O", 0.5674, 0.243, 0.6361], ["O", 0.4763, 0.4796, 0.9628], ["O", 0.053, 0.1589, 0.7543], ["O", 0.2949, 0.6759, 0.5806], ["Sr", 0.5129, 0.329, 0.9245], ["O", 0.0016, 0.6615, 0.5691], ["Y", 0.1668, 0.069, 0.7785], ["Sr", 0.271, 0.4659, 0.657], ["Sr", 0.6477, 0.7312, 0.6688], ["Y", 0.1905, 0.3993, 0.78], ["O", 0.2379, 0.2611, 0.8022], ["Sr", 0.0669, 0.8273, 0.8273], ["Y", 0.9346, 0.9753, 0.7263], ["O", 0.1485, 0.5063, 0.9168], ["O", 0.0645, 0.7069, 0.6857], ["Y", 0.7054, 0.5282, 0.8276], ["O", 0.7029, 0.8867, 0.9614], ["O", 0.3546, 0.0849, 0.9229], ["O", 0.6612, 0.3197, 0.8088], ["Sr", 0.5452, 0.043, 0.9381], ["Sr", 0.3006, 0.9488, 0.8802], ["O", 0.0469, 0.9677, 0.5817], ["Y", 0.2879, 0.4662, 0.9427], ["Sr", 0.6581, 0.6847, 0.9364], ["O", 0.705, 0.8723, 0.5818], ["Y", 0.9658, 0.1544, 0.6711], ["O", 0.3506, 0.3244, 0.6369]]}, "definitions": "The barrier for holes is the channel's valence edge less the insulator's, and that for electrons is the insulator's conduction edge less the channel's. By our own rule, the glass's valence edge passes over one filled level for every 20 anions, which in oxides usually puts it 0.2 to 0.7 eV under the highest, and with nitrogen can put it further. Its conduction edge passes over up to as many empty levels that are spread over fewer than ten atoms.", "run_times": ["r²SCAN and HSE06 on the channel's crystal (4 atoms): 11 s on 16 vCPUs (Intel Xeon).", "melt, quench and vibrations of the glass with PET-MAD, 6 runs (99 atoms): 1,031 to 2,502 s each on 4 vCPUs (AMD EPYC).", "r²SCAN relaxation of the glass in the DFT code, 6 runs (99 atoms): 324 to 626 s each on 16 vCPUs (AMD EPYC, Intel Xeon).", "levels of the glass in the DFT code, once with HSE06 and twice with dielectric-dependent PBE0, 6 runs (99 atoms): 222 to 485 s each on 16 vCPUs (AMD EPYC, Intel Xeon).", "melt and quench of the insulator on the channel with PET-MAD, 10 runs (285 atoms): 1,212 to 2,802 s each on 16 vCPUs (AMD EPYC).", "r²SCAN relaxation of the stack in the DFT code, 10 runs (375 atoms): 460 to 1,153 s each on 16 vCPUs (AMD EPYC, Intel Xeon)."]}